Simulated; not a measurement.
{"molecule": "InCl(NMe2)2", "what": "The cross section and rate for the ionisation of chlorobis(dimethylamido)indium by electrons, with its polarisability, in the gas", "formula": "C4H12ClInN2", "ligands": {"NMe2": "dimethylamido"}, "about": "Each species is calculated as one molecule in vacuum, in its lowest form found. Molecules are chosen to fill series, and some have never been made.", "series": ["The ions of MCl(NMe2)2, in the gas", "The ions of In(NMe2)2X, in the gas", "The ions of InClX2, in the gas", "The ions of InCl₃₋ₙ(NMe2)ₙ, in the gas", "The ions of InCl(NMe2)ₙ, in the gas"], "method": {"structure": "The lowest form found of the neutral, a singlet, from starts that the learned potential OrbMol-v2 proposed. It was relaxed in ωB97X-D3(BJ), in PySCF.", "cross_section": "The binary-encounter-Bethe (BEB) model of Kim and Rudd (Phys. Rev. A 50, 3954), a formula with no fitted constant, on the binding and kinetic energies of Hartree–Fock orbitals from PySCF 2.15.1. Those are in def2-TZVP. The level with the largest share (85%) of the orbital that ωB97X-D3(BJ)'s ion lacks is moved to ωB97M-V's vertical ionisation energy, as is any that lies above that, and the others keep Hartree–Fock's energies, which are often too deep. The rates depend strongly on those levels, so they're rougher than the peak. It's the total over all the ions that a collision gives, but leaves out excitation followed by autoionisation. Orbitals of like energies are listed together. Atoms beyond Ne have that basis uncontracted, and SBKJC core potentials, after Huo and Kim (Chem. Phys. Lett. 319, 576). Ionisation from those cores is left out.", "on_G₀W₀'s_levels": "The same sum, on ωB97X-D3(BJ)'s orbitals in that basis, with their binding energies from PySCF's G₀W₀ (density-fitted, by analytic continuation), and with no level moved. Each estimates a band of the photoelectron spectrum, without spin–orbit coupling, though beyond about 20 eV a real band often breaks up into satellites. Levels that DFT puts deeper than 40 eV only keep DFT's energies, and are marked so. A level's make-up is Löwdin's, in the free atoms' orbitals.", "dipole_and_polarisability": "ωB97M-V without its VV10 term, in PySCF, with all electrons in x2c-TZVPPall and diffuse functions. The polarisability is the electronic part alone, from the dipole in small static fields."}, "checks_against_measurements": ["On 13 measured peak cross sections of main-group molecules (etchants, CO2 and halides of Si, Ga, Ge and Sn), BEB on Hartree–Fock's levels is off by a mean of 1.54 Å² (20.6%), and it misses the limits that were set beforehand (20% in values, 50% in their differences, and 85% of those with the right sign). Its mean signed error is -9.8%, and its largest is 3.71 Å². Its differences between related molecules are 38% off, and 10 of the 11 that are clearly not zero have the right sign. On those 13, BEB on G₀W₀'s levels is off by 22.7%, and misses the limits too. On 7 more (alcohols, oxides of nitrogen and C2H2), which are too few to judge, the two are off by 12.5% and 20.6%, or 16.1% and 19.5% with a rough value for SiMe4.", "The rates, and the cross sections away from the peak, aren't checked.", "On 240 measured photoelectron bands up to 20 eV, of 50 small closed-shell molecules with no metal (matched in order), G₀W₀ is off by a mean of 0.24 eV (1.6%) and at most 1.0 eV, which passes the limit of 3% that was set beforehand. On 58 measured first bands of closed shells, many with heavy atoms, G₀W₀ is off by a mean of 0.15 eV (1.3%) and at most 0.5 eV, which passes the limit of 3% that was set beforehand. Radicals' aren't checked.", "On 16 measured polarisabilities (of hydrides, halides, three metallocenes and OsO4), ωB97M-V is off by a mean of 0.31 Å³ (3.6%), which passes the limit of 6% that was set beforehand, as do its trends. It had no case like this one, so this counts as unchecked."], "vertical_ionisation_energy_eV": {"ωB97M-V": 7.98, "PBE0-D3(BJ)": 7.51, "r²SCAN-D4": 7.25, "B2GP-PLYP-D3(BJ)": 7.94}, "Hartree–Fock_orbitals_[binding_eV,kinetic_eV,electrons]": [[9.1, 43.4, 2, "moved to the ionisation energy"], [9.7, 38.8, 2], [11.7, 32.8, 2], [12.0, 22.6, 2], [12.2, 34.6, 4], [13.9, 33.4, 2], [14.0, 29.9, 2], [14.3, 31.5, 2], [14.6, 27.3, 4], [16.3, 34.7, 4], [16.8, 27.3, 6], [17.7, 28.2, 2], [22.3, 42.2, 4], [25.8, 38.7, 4], [27.4, 66.1, 2], [28.4, 117.7, 8], [29.5, 67.0, 2], [32.3, 50.1, 4], [97.8, 89.6, 6], [145.0, 59.7, 2], [306.1, 436.0, 8], [422.9, 601.9, 4]], "BEB_cross_section_Å²": {"8 eV": 0.00294, "10 eV": 0.414, "12 eV": 1.05, "15 eV": 3.05, "20 eV": 7.66, "30 eV": 14.5, "50 eV": 20.6, "70 eV": 22.1, "100 eV": 21.7, "200 eV": 17.5, "500 eV": 10.4, "1000 eV": 6.38}, "its_peak": {"eV": 77, "Å²": 22.1}, "BEB_rate_coefficient_for_Maxwellian_electrons_m³_per_s": {"kT = 2 eV": {"value": 6.7e-16, "with_the_methods'_highest_and_lowest_ionisation_energies": [6.7e-16, 9.2e-16]}, "kT = 3 eV": {"value": 4.7e-15, "with_the_methods'_highest_and_lowest_ionisation_energies": [4.7e-15, 5.6e-15]}, "kT = 5 eV": {"value": 2.9e-14, "with_the_methods'_highest_and_lowest_ionisation_energies": [2.9e-14, 3.1e-14]}, "kT = 10 eV": {"value": 1.5e-13, "with_the_methods'_highest_and_lowest_ionisation_energies": [1.5e-13, 1.5e-13]}}, "on_G₀W₀'s_levels": {"G₀W₀_levels_[binding_eV,kinetic_eV,electrons,make-up]": [[8.1, 45.0, 2, "76% N 2p"], [8.8, 39.2, 2, "64% N 2p"], [10.9, 32.8, 2, "69% Cl 3p"], [11.3, 22.9, 2, "93% Cl 3p"], [11.4, 36.7, 2, "30% N 2p, 25% Cl 3p"], [11.5, 35.7, 2, "52% Cl 3p, 21% N 2p"], [13.2, 32.8, 4, "50% C 2p, 32% H 1s"], [13.5, 29.9, 2, "29% C 2p, 22% Cl 3p"], [13.9, 28.0, 4, "59% C 2p, 38% H 1s"], [15.1, 36.0, 4, "47% C 2p, 29% N 2p"], [15.4, 26.8, 4, "52% C 2p, 25% H 1s"], [15.7, 29.6, 2, "47% C 2p, 23% N 2p"], [16.4, 29.1, 2, "37% C 2p, 26% N 2p"], [19.9, 44.1, 4, "30% H 1s, 22% C 2p"], [22.8, 42.0, 4, "45% C 2s, 30% H 1s"], [23.6, 76.5, 2, "53% In 4d, 33% Cl 3s"], [24.7, 115.4, 8, "93% In 4d"], [25.1, 52.2, 2, "53% Cl 3s, 39% In 4d"], [27.5, 50.3, 4, "44% N 2s, 24% C 2s"], [85.5, 89.8, 6, "100% In 4p", "DFT's"], [128.6, 60.4, 2, "99% In 4s", "DFT's"], [280.2, 435.5, 8, "99% C 1s", "DFT's"], [391.9, 601.4, 4, "100% N 1s", "DFT's"]], "BEB_cross_section_Å²": {"10 eV": 0.529, "12 eV": 1.48, "15 eV": 4.01, "20 eV": 9.41, "30 eV": 17.1, "50 eV": 23.6, "70 eV": 24.9, "100 eV": 24.3, "200 eV": 19.4, "500 eV": 11.5, "1000 eV": 7.02}, "its_peak": {"eV": 74, "Å²": 25.0}, "BEB_rate_coefficient_for_Maxwellian_electrons_m³_per_s": {"kT = 2 eV": 8.5e-16, "kT = 3 eV": 5.9e-15, "kT = 5 eV": 3.5e-14, "kT = 10 eV": 1.8e-13}, "agreement": "Its first level, at 8.12 eV, is 2% above ωB97M-V's vertical ionisation energy. Its peak is 13% above that on Hartree–Fock's levels, and its rate at kT = 3 eV is 27% above theirs."}, "in_ωB97M-V": {"dipole_moment_D": 2.86, "mean_polarisability_Å³": 18.0}, "atoms_in_ωB97X-D3(BJ)_Å": "In 0.000 0.000 0.000; Cl -1.453 0.639 -1.705; C -0.217 -1.181 2.805; N -0.903 -0.722 1.617; C -2.346 -0.803 1.712; H 0.875 -1.105 2.689; H -0.452 -2.241 3.028; H -0.498 -0.588 3.698; H -2.734 -0.192 2.552; H -2.819 -0.441 0.787; H -2.684 -1.845 1.879; C 2.354 0.827 -1.689; N 1.924 0.265 -0.425; C 3.014 -0.056 0.469; H 3.010 0.126 -2.242; H 1.490 1.055 -2.330; H 2.924 1.766 -1.544; H 3.704 -0.799 0.022; H 2.643 -0.479 1.415; H 3.617 0.840 0.721", "run_times": ["ωB97X-D3(BJ) relaxations of a neutral species, with its vibrations, and its single points in four functionals and with spin–orbit coupling, and its ions at that structure, its Hartree–Fock orbitals and its dipole in small fields, in PySCF (20 atoms): 1,024 s on 8 vCPUs (AMD EPYC).", "ωB97X-D3(BJ) single points of a neutral and its cation, with the neutral's Hartree–Fock orbitals and G0W0 levels, in PySCF (20 atoms): 350 s on 8 vCPUs (AMD EPYC)."]}